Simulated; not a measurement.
{"formula": "MnCu2Au2", "space_group": "C2/m", "property": "Bader charges", "method": {"name": "r²SCAN, with Bader's analysis of the density", "program": "our DFT code", "known_error": "In our tests on over 100 crystals, our DFT code's and VASP's mean charges of an element differed by 0.01 e in the median, and by about 0.3 e at most, in perchlorates, where our DFT code's match a calculation with all the electrons."}, "notes": ["A Bader charge is not an oxidation state: in a salt it's usually smaller, and in an alloy it also counts how the atoms share the space.", "Our own script averages the atoms' charges, and gives any maximum of the density on a bond between two like atoms of a non-metal or metalloid to those atoms.", "Electrons between the atoms, as in an electride, count as an atom's unless the density has a maximum there.", "The values leave out spin–orbit coupling.", "The remaining notes are on the crystal's structure and ground state.", "r²SCAN can give a metal moments that are too large, or that the real one lacks, and can choose the wrong order."], "structure": {"cell": {"a": 8.663, "b": 3.85, "c": 6.163, "beta": 134.56}, "sites": [["Mn", "2a", 0, 0, 0], ["Cu", "4i", 0.1972, 0, 0.5929], ["Au", "4i", 0.4117, 0, 0.2053]], "relaxed_in": "r²SCAN", "starting_structure": "a calculated one from the Alexandria database"}, "values": {"mean_charges_e": {"Mn": 0.94, "Cu": 0.14, "Au": -0.61}, "mean_basin_volumes_Å3": {"Mn": 11.0, "Cu": 12.1, "Au": 19.0}}, "ground_state": {"method": "r²SCAN", "program": "our DFT code", "energy_above_hull_meV_per_atom": 35, "magnetic_order": "ferromagnetic"}, "run_times": {"this_property": ["Our DFT code, r²SCAN single point with Bader charges (5 atoms, 1,215 k-points, spin-polarised): 50 s on 16 vCPUs (AMD EPYC)."]}}